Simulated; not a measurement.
{"step": "SiBrN(CH3)2* → SiN(CH3)2* + Br*", "face": "Mo₅Si₃(110)", "about": "Part of a network of reactions for the thermal atomic layer deposition of Mo5Si3 on itself. The slab was cut from the crystal at rev-vdW-DF2's lattice (a = 9.661, c = 4.905 Å), and is 6.8 Å thick, with its lowest 39% of atoms held and Si outermost. In rev-vdW-DF2 it had the lowest surface energy of 18 endings of 3 low-index faces that aren't polar, each in its smallest cell, at chemical potentials midway between those of the film's equilibria with its two neighbouring solids. In rev-vdW-DF2's tests of this slab with Cl, CO and an adatom, a finer k-mesh than the energies' moved an energy of adsorption by up to 0.01 eV (0.7%), a wider cell (where the site was the same) by 0.010 eV (0.5%), and more held layers by 0.11 eV (5.8%), where the percentages are of those energies' mean size.", "method": "Plane-wave PAW DFT in our DFT code. rev-vdW-DF2 made the structures and vibrations, from starts that learned potentials proposed, and r²SCAN+rVV10, optB88-vdW and RPBE are single points on those structures. optB88-vdW is close kin to rev-vdW-DF2, so their agreement shows little, and RPBE has no dispersion, so it binds large fragments too weakly. A star marks what is adsorbed. Each fragment is alone in its cell on a clean face, where a film that grows is crowded and rough. Energies are electronic, with no zero-point energy unless they say so. The slab is Mo30Si24, with its lowest 21 atoms held, in a cell of 1.01 nm² by 25 Å, with a dipole correction. Its k-mesh is 2×2 shifted for structures and 3×3 for energies, which are extrapolated from a Gaussian smearing of 0.2 eV. Each energy had a search for lower electronic states. rev-vdW-DF2's also tested for a magnet, and the other methods have spin only where it found one. Wavenumbers are with the slab held still, so by the reduced mass the stretch of a bond to one of its atoms is too low, by up to about half where that atom is much the lighter. Reactants and products are each at their lowest found, and apart, from runs that aren't among those timed here. Atoms count as bonded within 1.22 times the sum of their covalent radii plus 0.1 Å, and hollows of different stacking aren't told apart.", "search": "The learned potential PET-MAD began 18 scans and 40 guesses with the bonds half made, and refined the lowest, which it also tried at 24 other places. Another learned potential climbed from 32 copies of the lowest tops. DFT tried 2 of the lowest paths, and a lower one may exist. Moves between sites and conformers are taken to be faster than the step. One calculator jumped between all these structures, which is the likely cause of any warning on its trajectory's energy.", "known_errors": ["Against 15 barriers of small molecules on Ru, Rh, Ir and NiAl, derived from measurements (three are those of functionals that match molecular beams, one of them RPBE), the mean absolute error was 0.41 eV (46% of the mean size) in rev-vdW-DF2, 0.50 (55%) in r²SCAN+rVV10, 0.35 (39%) in optB88-vdW and 0.16 (18%) in RPBE. On average rev-vdW-DF2 put the 7 from the gas 0.56 eV (77%) too low, the 5 splittings on the surface 0.29 eV (31%) too low and the 3 recombinations 0.28 eV (22%) too high. In rev-vdW-DF2, 29 differences between them of over 0.2 eV (0.87 on average) were 58% off, and 86% had the right sign. So rev-vdW-DF2 missed our pass mark (0.2 eV and 25%, with differences under 50% off and 85% right in sign). RPBE met it. Trends between faces are barely tested. No measured case had a halogen, a precursor or a large ligand, or was on Mo or a silicide.", "A random 162 steps were searched again on PET-MAD alone, about three times as hard and from another seed. In rev-vdW-DF2 its top was over 0.1 eV lower (about 14% of a typical barrier) in 24, and that much higher in 11. Only 10 of the lower ones were converged saddles that lead to the products, and those were at most 0.5 eV lower.", "As a test of the program alone, VASP made r²SCAN+rVV10 single points on the same structures for 1099 steps of smaller fragments without spin. Its barriers differed from our DFT code's by a mean 0.004 eV (0.6% of their mean size), and by at most 0.03."], "outcome": "The top is a saddle that was converged on DFT's forces, with a negative curvature along its mode. DFT relaxations from its two sides gave the structures before and after it. Those could stop at 0.05 eV/Å, so either may be a shelf and no true minimum.", "top_above_the_reactants_eV": {"rev-vdW-DF2": 0.36, "r²SCAN+rVV10": 0.44, "optB88-vdW": 0.37, "RPBE": 0.31, "range": "0.13 eV, 35% of their mean size (0.08 eV without RPBE)"}, "reaction_energy_eV": {"rev-vdW-DF2": -0.68, "r²SCAN+rVV10": -0.74, "optB88-vdW": -0.65, "RPBE": -0.72, "range": "0.09 eV, 13% of their mean size (0.09 eV without RPBE)", "signs": "agree"}, "rates": {"about": "By transition-state theory, at kT/h over the highest in free energy of the top and the two sides, with no tunnelling, diffusion or count of equivalent paths. Where two fragments meet, a constant is per site, and is to be multiplied by both coverages. The adsorbate's atoms vibrate harmonically on a rigid slab, with imaginary modes and those under 50 cm⁻¹ raised to that, which understates the entropy of what is loosely bound.", "°C": [200, 300, 400], "forward": {"rev-vdW-DF2_zero_point_change_to_the_top_eV": 0.0, "rev-vdW-DF2_prefactor_over_the_top_at_300_°C_per_s": "4.8e+12", "log10_rate_constant_per_s": {"rev-vdW-DF2": [8.9, 9.6, 10.1], "r²SCAN+rVV10": [8.0, 8.9, 9.4], "optB88-vdW": [8.7, 9.5, 9.9], "RPBE": [9.4, 10.0, 10.4], "range": [1.4, 1.1, 1.0], "range_without_RPBE": [0.9, 0.7, 0.7]}}, "backward": {"rev-vdW-DF2_zero_point_change_to_the_top_eV": -0.01, "rev-vdW-DF2_prefactor_over_the_top_at_300_°C_per_s": "7.0e+12", "log10_rate_constant_per_s": {"rev-vdW-DF2": [1.9, 3.8, 5.2], "r²SCAN+rVV10": [0.5, 2.7, 4.2], "optB88-vdW": [2.1, 4.0, 5.3], "RPBE": [2.0, 3.9, 5.3], "range": [1.6, 1.3, 1.1], "range_without_RPBE": [1.6, 1.3, 1.1]}}}, "in_rev-vdW-DF2": {"apart": {"SiBrN(CH3)2*": "Si to 2 Mo", "Br*": "Br to 2 Mo", "SiN(CH3)2*": "Si to 2 Mo and 1 Si"}, "along_the_path": {"before": {"eV_against_the_top_on_the_structures_mesh": -0.34, "parting_Si10–Br11_Å": 2.3, "bonded": "Si to 2 Mo"}, "top": {"eV_against_the_top_on_the_structures_mesh": 0.0, "parting_Si10–Br11_Å": 2.9, "bonded": "Si to 2 Mo; Br to 1 Si"}, "after": {"eV_against_the_top_on_the_structures_mesh": -1.03, "parting_Si10–Br11_Å": 5.35, "bonded": "Si to 2 Mo and 1 Si; Br to 2 Mo"}}, "at_the_top": {"bonds_to_the_slab_Å": {"Si10–Mo(s)": [2.43, 2.43], "Br11–Si(s)": [2.62]}, "own_bonds_Å": {"C1–N5": 1.46, "N5–C6": 1.46, "N5–Si10": 1.7, "Si10–Br11": 2.9}, "bader_charge_e": -0.34, "bader_charges_e": {"C1": 0.34, "N5": -1.46, "C6": 0.34, "Si10": 0.92, "Br11": -0.56}, "work_function_eV": {"clean": 4.92, "with_it": 4.42}, "d_band_centre_of_the_bonded_atoms_when_clean_eV": -0.32, "largest_move_of_a_slab_atom_Å": 0.15, "wavenumbers_cm-1": "78i 40 51 57 71 81 115 180 192 206 210 292 340 395 699 979 1045 1074 1122 1150 1270 1390 1414 1422 1433 1441 1463 2894 2898 2944 2950 3010 3011", "structure_Å": "C1 0.00 0.00 3.50; H2 -0.63 -0.62 2.85; H3 0.68 -0.67 4.06; H4 -0.65 0.53 4.23; N5 0.78 0.95 2.71; C6 1.66 1.80 3.50; H7 1.08 2.40 4.22; H8 2.22 2.48 2.85; H9 2.38 1.18 4.06; Si10 0.37 1.32 1.10; Br11 -1.71 3.25 1.70; Mo(s) 1.38 2.32 -0.88; Mo(s) -0.55 0.24 -0.88; Si(s) -1.39 2.95 -0.88"}}, "run_times": ["a search for a fragment's poses with the learned potential PET-MAD (65 atoms): 554 s on 16 vCPUs (AMD EPYC).", "a search for a step's saddles with the learned potential PET-MAD (65 atoms): 645 s on 16 vCPUs (AMD EPYC).", "rev-vdW-DF2 search for a saddle and its ends in our DFT code, with the learned potential PET-MAD choosing the steps (65 atoms): 722 s on 16 vCPUs (AMD EPYC).", "rev-vdW-DF2 relaxation of a slab in our DFT code (54 atoms): 20 s on 16 vCPUs (AMD EPYC).", "rev-vdW-DF2 single point on a slab in our DFT code, with a search for lower electronic states, 3 runs (54 to 65 atoms): 17 to 179 s each on 16 vCPUs (AMD EPYC, Intel Xeon).", "r²SCAN+rVV10 single point on a slab in our DFT code, with a search for lower electronic states, 2 runs (54 to 65 atoms): 51 to 116 s each on 16 vCPUs (AMD EPYC).", "optB88-vdW single point on a slab in our DFT code, with a search for lower electronic states, 2 runs (54 to 65 atoms): 41 to 47 s each on 16 vCPUs (AMD EPYC, Intel Xeon).", "RPBE single point on a slab in our DFT code, with a search for lower electronic states, 2 runs (54 to 65 atoms): 27 to 41 s each on 16 vCPUs (AMD EPYC, Intel Xeon).", "searches for saddles and their ends with a learned potential, and not DFT (65 atoms): 23 s on one shared H100.", "rev-vdW-DF2 force constants of an adsorbate by finite differences in our DFT code, 2 runs (65 atoms): 518 to 570 s each on 16 vCPUs (Intel Xeon)."]}